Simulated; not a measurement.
{"title": "Selective deposition: MoCl₅ [molybdenum pentachloride] on a layer of the inhibitor EtSH [ethanethiol] on bare TiN(100)", "layer": {"each_molecule_binds_by": "EtSH → C₂H₅S* + ½ H₂", "note": "The layer is taken as given here, whether or not it would form and last at a process's temperature."}, "notation": "A star marks what is bound to the surface, and an inhibitor's group is written as its formula in square brackets.", "series": [{"series": "Selective deposition: MoCl₅ [molybdenum pentachloride] on a layer of EtSH [ethanethiol] on each surface", "what_changes": "the surface"}, {"series": "Selective deposition: each precursor on a layer of EtSH [ethanethiol] on bare TiN(100)", "what_changes": "the precursor"}, {"series": "Selective deposition: MoCl₅ [molybdenum pentachloride] on a layer of each inhibitor on bare TiN(100)", "what_changes": "the inhibitor"}], "method": {"slab": "The slab was cut from the bulk crystal, with 4 atomic layers. The lowest 2 are held at the bulk's places. Its pattern was then repeated in a wider cell. Learned potentials proposed the layer's packing. For this record DFT relaxed all but the 80 held atoms of the slab's 232 (Ti₈₀C₁₈H₄₅N₈₀S₉), in a periodic cell of 13.36 by 13.36 Å at 90° (1.78 nm²) that is 27.5 Å high. Those atoms and that height are the full layer's.", "dft": "Plane-wave PAW DFT, with a cutoff of 510 eV (around which the plane waves fade out), a 2×2 mesh of k-points shifted from Γ by 0.5 and 0.5 of a step, Gaussian smearing of 0.2 eV and a dipole correction. Each gas is one molecule in a box, at the same cutoff. Structures were converged on r²SCAN+rVV10's own forces, to 0.05 eV/Å, or at worst 0.1, unless a doubt says otherwise, by our optimiser, in which a learned potential only chooses the next point. Each energy is then a single point with a search for lower electronic states, magnetic ones included. The values in optB88-vdW and rev-vdW-DF2 are such single points on r²SCAN+rVV10's structures, and not those methods' own minima or saddles.", "search": "The structures were proposed by the potential PET-MAD (PET-MAD-S 1.6, learned from r²SCAN without spin), with D3(BJ) added. For binding, the whole precursor was dropped on the layer from up to 22 starts, and the lowest were briefly annealed with the layer. A reaction's own start counts as bound too, unless the potential's way in to it has a hump that would hinder it. A lower start behind such a hump is noted, or listed as a reaction if it binds by over 1.8 eV. Each search's energies count from the lowest, in DFT, of a few forms of the layer alone, among them any lower one that it had itself made. These reactions were searched, unless a note says otherwise: the sort that is fastest on the clean face and up to two others, at the roomiest places that the layer leaves, and the likeliest of a few sorts of attack on the inhibitor. For each, the precursor was lowered into the layer from up to 22 starts, held with its bonds half made, and annealed. The lowest structures were climbed to saddles, or scanned along those bonds. Where the top was low, the precursor was also drawn back out by stages, to look for a higher point on its way in. DFT then converged the best path's top and its products, but didn't follow the path between them. A saddle has a negative curvature in DFT along the reacting bonds, and may have soft unstable motions besides. Where none was reached, the top is a structure that springs held, without the springs' energy, which can lie above or below the true saddle. Where the way in has a top too, the values are for the one whose free energy at 500 K is estimated to be higher, and each rate takes whichever is higher by its own method and temperature. A second learned potential also annealed some of the best structures, and its structure is used where DFT found that clearly lower. A lower pose or path, or another reaction altogether, may exist.", "warnings": "The optimiser's points go through the program's interface for dynamics, which can warn of a trajectory's energy whenever the search jumps to an unrelated structure. A real change of electronic state at a given structure shows against its single point, and is then listed as a doubt.", "states": "All of these are r²SCAN+rVV10's, unless a key names another method. An atom's number is its place in the cell, and a bonded neighbour is any atom within about 1.3 times the sum of the covalent radii, which at a saddle can be a mere contact. Energies count from the surface before the step, with any arriving gas far away. Atoms' moments are Hirshfeld's. The dipole is the whole cell's, and is positive where its positive end is on top. The room above a site is the mean distance to the inhibitors' nearest heavy atom from points 1.5, 3 and 4.5 Å above it, each counted up to 6 Å. Positions are those of the precursor and the atoms that hold it, with the vacuum along +z.", "rates": "Rates are by transition-state theory, from each named method's energies on r²SCAN+rVV10's structures, with a value for each temperature. The spread is the range of the methods' logarithms. rev-vdW-DF2 and optB88-vdW are close kin, so their agreement shows little. Gases are ideal, with their translation, rigid rotation, symmetry number and spin. Vibrations from the clean face are r²SCAN+rVV10's harmonic ones for the same sort of state without the inhibitor, so they leave out any entropy that crowding takes. Estimated vibrations come from a rule of ours, which turns a gas's rigid motions into soft vibrations and is fitted to calculated ones, so their prefactors are only typical ones. On 919 calculated states, most of them outside that fit, it misses the free energy's thermal part by 12% on average (about 13-fold in a rate at 280 °C), and by far more with bulky ligands, so it's shifted to match a like calculated state where there is one. Every site is taken to cover 0.2 nm², to match the calculated one, to ignore its neighbours and to trap each molecule that strikes it while it's empty. Desorption follows from that by detailed balance. “At once” marks a constant over kT/h, about 10¹³ s⁻¹, where this theory fails and no spread is given. A reaction's rate is how fast an unreacted site is converted for good, if that were its only reaction. A product can fall back until its by-product leaves, or until a further step uses it up, which is assumed to take a second. Only the time that a site spends unreacted is counted, so a rate can exceed that step's. The rate includes the wait for a molecule, so it can't exceed the collisions, and methods that all reach that limit may still differ on the barrier. Tunnelling, other conformers and a weakly bound molecule's free gliding are left out, so the spread isn't the whole error. These are single steps on an ideal face, and not rates of growth."}, "known_errors": ["This method's transition states missed our check against measurements: r²SCAN+rVV10 put 18 of 19, mostly of small molecules on silicon and metals, lower against the gas than experiments do, and was off by 0.38 eV on average (76% of their mean size, or 3.7 decades in a rate at 250 °C), and rev-vdW-DF2 by 0.30 eV (59%). A second check judged r²SCAN+rVV10's mean errors by pass marks that we fixed beforehand. Its measurements are mostly of small molecules, and its desorptions mostly of weakly bound ones, near 200 K. The 55 free-energy barriers to desorption from metals were 22% off, mostly too high, which passes, but is no better than guessing one value for all (rev-vdW-DF2 was 30% off, mostly too low, and misses). Without Au and Ag r²SCAN+rVV10's error is 32%, which would miss. The 31 on bare oxides and graphite were 18% off, which passes (rev-vdW-DF2 was 29% off, and misses). The 20 prefactors of desorption were 1.5 decades off, mostly too high, which only just passes, but is no better than guessing one value for all. The 16 free-energy barriers to a first reaction on metals were 26% off, mostly too low, which misses (rev-vdW-DF2 was 26% off, mostly too low, and misses). The 14 free-energy barriers to a layer's decomposition on metals were 51% off, mostly too high, which misses, and is no better than guessing one value for all (rev-vdW-DF2 was 50% off, and misses). The worst was four times too high, in a perfect layer that left its fragments no free site, and 3 more layers gave no value. The 10 chances that a precursor reacts at a collision were 4.2 decades off, too high in 8, which misses, and is no better than guessing one value for all (rev-vdW-DF2 was 4.0 decades off, too high in 8, and misses). About half of those references are our estimates from the dose that saturates a face, whereas the calculation is for its best site. The 12 chances that H₂ or CH₄ reacts at a collision with a metal were 1.6 decades off, too high in 12, which passes (rev-vdW-DF2 was 1.0 decades off, too high in 10, and passes). The 43 full layers' densities were 27% off, which misses. On metals the outcome was right for 42 of 43 molecules that react on heating, and 18 of 27 that leave whole, which misses. Another 5 of its slowest cases hadn't ended. No rate was checked for a precursor of Mo, Ru or Hf, on a native oxide, or for any precursor on a layer.", "The layer is one packing in a small periodic cell, on an ideal slab, and a missing molecule repeats in every cell. A real layer has a range of gaps, and boundaries and dirt, and can spread aside to make room. A co-reactant can also change it, as by hydrolysing a silane's remaining ligands. So these numbers don't say whether a real film grows. No barrier in a layer has been checked against a measurement.", "Forty cases on layers were searched again, from another seed and with twice the effort. In r²SCAN+rVV10, 76 bound states moved by 0.06 eV on average (5% of the binding), and three were lower by 0.2 to 0.9 eV. 126 reactions' tops moved by 0.15 eV (13% of their mean distance from the gas's level): 12 were lower by 0.2 to 1.3 eV, and 14 higher by 0.2 to 1.0. So the fastest rate at 250 °C moved over a hundredfold on 17 of 75 faces. Both searches share their potentials and their rules for sites, and can miss the same path.", "Outside the rates, energies are electronic ones, extrapolated to no smearing, with no zero-point, thermal or entropy terms and no spin–orbit coupling. They hold for this slab and coverage, and the slab's size wasn't varied for this case.", "These are calculated steps on ideal slabs, and no forecast of whether or where a film grows, even where the methods agree. A rule that we built on such steps called 22 of 50 published cases of selective deposition rightly (44%), where always saying “no selectivity” gets 25."], "on_the_full_layer": {"the_layer_alone": {"room_above_the_roomiest_site_Å": 2.4, "work_function_eV": 4.13, "dipole_e_Å": -1.6}, "reactions": [{"sort": "scission of its Mo–Cl bond", "equation": "MoCl₅ → MoCl₄* + Cl*", "outcome": "Its products didn't keep their bonds as DFT relaxed them."}, {"sort": "an attack at the S that anchors the inhibitor, with a ligand going to the face's Ti", "equation": "[C₂H₅S]* + MoCl₅ → Cl* + [C₂H₅S]MoCl₄*"}], "rates": {"celsius": [250, 400, 550], "gas_pressure_Pa": 10, "log10_collisions_with_a_site_per_second": [4.0], "the_whole_molecule": {"vibrations": "estimated", "entropy_of_adsorption_J_per_mol_K_at_400_C_and_1_bar": -172, "log10_share_of_sites_taken_if_it_did_not_react": {"r²SCAN+rVV10": [-4.3, -6.2, -7.4], "rev-vdW-DF2": [-6.7, -8.1, -9.0], "optB88-vdW": [-4.7, -6.5, -7.7], "spread": [2.4, 1.9, 1.6]}}, "reactions": [{"equation": "[C₂H₅S]* + MoCl₅ → Cl* + [C₂H₅S]MoCl₄*, where the inhibitor's group is in square brackets", "note": "A constrained structure stands in for its transition state, so its rate is rough. By r²SCAN+rVV10 at 550 °C its product mostly falls back, so its rate rests on the assumed further step, and would be higher if that is quicker.", "vibrations": "estimated", "log10_rate_of_first_reaching_its_product_per_site_per_second": {"r²SCAN+rVV10": [4.0], "rev-vdW-DF2": [4.0], "optB88-vdW": [4.0]}, "log10_rate_per_site_per_second": {"rev-vdW-DF2": [3.2, -0.9, -3.5], "optB88-vdW": [1.4, -1.7]}}]}}, "on_the_layer_with_one_molecule_missing": {"the_layer_alone": {"room_above_the_roomiest_site_Å": 3.3, "work_function_eV": 4.16, "dipole_e_Å": -1.63}, "binding": {"value": {"quantity": "adsorption energy of the whole precursor, which is negative where it binds", "eV": {"r²SCAN+rVV10": -3.71, "optB88-vdW": -3.32, "rev-vdW-DF2": -3.04}, "agreement": "The slab's 3 methods with dispersion agree on the sign, and span 0.67 eV, or 18% of r²SCAN+rVV10's value."}, "held_by": "bonding of its Cl to the face's Ti and bonding of its Mo to an inhibitor's S", "shortest_distances_Å": {"its Mo to an inhibitor's S": 2.57, "its Cl to the face's Ti": 2.41}, "height_of_its_Mo_above_the_undisturbed_layer's_highest_heavy_atom_Å": -0.6, "bader_charge_of_the_bound_molecule_e": -1.2}, "reactions": [{"sort": "scission of its Mo–Cl bond", "equation": "MoCl₅ → MoCl₄* + Cl*"}], "not_searched": ["No further reaction was searched, since in the learned potential the precursor reacts freely with the face itself."], "note_on_the_rates": "The bound precursor hardly leaves at these temperatures, so its metal is taken up however slowly it then reacts.", "rates": {"celsius": [250, 400, 550], "gas_pressure_Pa": 10, "log10_collisions_with_a_site_per_second": [4.1, 4.1, 4.0], "the_whole_molecule": {"vibrations": "estimated", "entropy_of_adsorption_J_per_mol_K_at_400_C_and_1_bar": -218, "desorption": {"log10_prefactor_per_second_at_400_C": 19.3, "arrhenius_activation_energy_eV_at_400_C": {"r²SCAN+rVV10": 3.63, "rev-vdW-DF2": 2.95, "optB88-vdW": 3.23}, "log10_rate_constant_per_second": {"r²SCAN+rVV10": [-15.7, -7.9, -2.9], "rev-vdW-DF2": [-9.2, -2.8, 1.2], "optB88-vdW": [-11.9, -4.9, -0.5], "spread": [6.5, 5.1, 4.1]}}, "log10_share_of_sites_taken_if_it_did_not_react": {"r²SCAN+rVV10": [0.0, 0.0, 0.0], "rev-vdW-DF2": [0.0, 0.0, 0.0], "optB88-vdW": [0.0, 0.0, 0.0], "spread": [0.0, 0.0, 0.0]}}, "reactions": [{"equation": "MoCl₅ → MoCl₄* + Cl*"}]}}, "run_times": ["annealing of the layer with the learned potential PET-MAD and D3(BJ), 2 runs (224 to 232 atoms): 470 to 488 s each on 16 vCPUs (Intel Xeon).", "search for the precursor's poses on the layer with the learned potential PET-MAD and D3(BJ), 2 runs (230 to 238 atoms): 1,162 to 1,211 s each on 16 vCPUs (AMD EPYC).", "search for the precursor's reaction in the layer with the learned potential PET-MAD and D3(BJ), 3 runs (230 to 238 atoms): 4,015 to 6,352 s each on 16 vCPUs (AMD EPYC).", "r²SCAN+rVV10 relaxation of a molecule in the DFT code, with the learned potential PET-MAD choosing the steps (6 atoms): 102 s on 8 vCPUs (AMD EPYC).", "r²SCAN+rVV10 single point of a molecule in the DFT code, with a search for lower electronic states (6 atoms): 49 s on 8 vCPUs (AMD EPYC).", "r²SCAN+rVV10 relaxation, with the learned potential PET-MAD choosing the steps, 10 runs (230 to 238 atoms): 632 to 2,729 s each on 32 vCPUs (AMD EPYC, Intel Xeon).", "anneals by molecular dynamics, and relaxations with a learned potential, and not DFT, 5 runs (230 to 238 atoms): 165 to 278 s each on one shared H100.", "r²SCAN+rVV10 single point, with a search for lower electronic states, 7 runs (225 to 238 atoms): 510 to 1,774 s each on 32 vCPUs (AMD EPYC, Intel Xeon).", "r²SCAN+rVV10 relaxation, with the learned potential PET-MAD choosing the steps, 5 runs (224 to 232 atoms): 95 to 1,046 s each on 16 vCPUs (AMD EPYC, Intel Xeon).", "r²SCAN+rVV10 single point, with a search for lower electronic states, 3 runs (224 to 232 atoms): 1,111 to 1,927 s each on 16 vCPUs (AMD EPYC, Intel Xeon).", "r²SCAN+rVV10 held relaxation, with the learned potential PET-MAD choosing the steps (238 atoms): 1,036 s on 32 vCPUs (Intel Xeon).", "a run of the DFT code that needed more memory (225 atoms): 1,839 s on 16 vCPUs (Intel Xeon).", "r²SCAN+rVV10 relaxation of a molecule in the DFT code, with the learned potential PET-MAD choosing the steps (13 atoms): 374 s on 16 vCPUs (Intel Xeon).", "r²SCAN+rVV10 single point of a molecule in the DFT code, with a search for lower electronic states (13 atoms): 78 s on 16 vCPUs (AMD EPYC).", "rev-vdW-DF2 single point, with a search for lower electronic states, 4 runs (224 to 232 atoms): 330 to 908 s each on 16 vCPUs (AMD EPYC, Intel Xeon).", "optB88-vdW single point, with a search for lower electronic states, 4 runs (224 to 232 atoms): 553 to 1,728 s each on 16 vCPUs (AMD EPYC, Intel Xeon).", "rev-vdW-DF2 single point of a molecule in the DFT code, with a search for lower electronic states (6 atoms): 35 s on 8 vCPUs (AMD EPYC).", "optB88-vdW single point of a molecule in the DFT code, with a search for lower electronic states (6 atoms): 52 s on 8 vCPUs (AMD EPYC).", "rev-vdW-DF2 single point, with a search for lower electronic states, 6 runs (230 to 238 atoms): 327 to 966 s each on 32 vCPUs (Intel Xeon).", "optB88-vdW single point, with a search for lower electronic states, 6 runs (230 to 238 atoms): 343 to 567 s each on 32 vCPUs (AMD EPYC, Intel Xeon).", "rev-vdW-DF2 single point of a molecule in the DFT code, with a search for lower electronic states (13 atoms): 46 s on 16 vCPUs (AMD EPYC).", "optB88-vdW single point of a molecule in the DFT code, with a search for lower electronic states (13 atoms): 44 s on 16 vCPUs (Intel Xeon).", "r²SCAN+rVV10 search for a saddle in the DFT code, with the learned potential PET-MAD choosing the steps, 2 runs (230 atoms): 3,908 to 13,626 s each on 32 vCPUs (AMD EPYC, Intel Xeon)."]}